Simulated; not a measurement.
{"formula": "NaMnSb", "space_group": "P4/nmm", "property": "infrared spectrum", "method": {"name": "r²SCAN, from the harmonic vibrations at Γ and the Born charges, with those charges from Berry phases, and with the electronic permittivity in HSE06", "program": "dft", "known_error": "In our tests of r²SCAN on 200 measured infrared and Raman lines of 41 crystals, half of the frequencies were within 1.6% and nine in ten within 7%, soft ones worst, but no intensity was compared with a measurement; none of those tests was on a magnet."}, "notes": ["In our tests HSE06's electronic permittivity was 5% below the measured one in MnO, and 7 to 25% below PBEsol+U's in four oxides.", "By symmetry, the optical modes are 2A1g + B1g + 3Eg, seen in Raman spectra alone; and 2A2u + 2Eu, seen in infrared spectra alone.", "Only a few kinds of bond are examined in naming a mode's motion, so it may also stretch others.", "The lines are at their harmonic, transverse frequencies. Stability away from Γ wasn't calculated. Intensities are areas, averaged over directions and for a mole of the formula as it's written. A relative one has the largest as 100, and is null where symmetry forbids the line. Brackets give the direction of the field that is absorbed. Only the main shares of the kinetic energy are given.", "The values leave out spin–orbit coupling.", "The remaining notes are on the crystal's structure and ground state.", "r²SCAN can choose the wrong magnetic order, or give one to a crystal that really has none."], "caution": "The crystal's structure or ground state is in some doubt; see the notes after the results.", "structure": {"origin_choice": 2, "cell": {"a": 4.45, "c": 7.487}, "sites": [["Na", "2c", 0.25, 0.25, 0.348], ["Mn", "2a", 0.75, 0.25, 0], ["Sb", "2c", 0.25, 0.25, 0.7798]], "relaxed_in": "r²SCAN", "starting_structure": "a calculated one from the Materials Project"}, "values": {"infrared_active_lines": 4, "strongest_line_cm-1": 178, "its_intensity_km_per_mol": 168, "total_intensity_km_per_mol": 386, "highest_polar_longitudinal_frequency_cm-1": 214, "lines": [{"frequency_cm-1": 74, "symmetry": "Eg", "relative_intensity": null, "raman_active": true, "kinetic_energy": "Sb 74%, Mn 18%"}, {"frequency_cm-1": 124, "symmetry": "Eu (⊥ c)", "relative_intensity": 62, "raman_active": false, "kinetic_energy": "Na 87%"}, {"frequency_cm-1": 127, "symmetry": "A1g", "relative_intensity": null, "raman_active": true, "kinetic_energy": "Sb 96%"}, {"frequency_cm-1": 133, "symmetry": "Eg", "relative_intensity": null, "raman_active": true, "kinetic_energy": "Na 85%"}, {"frequency_cm-1": 142, "symmetry": "A2u (∥ c)", "relative_intensity": 67, "raman_active": false, "kinetic_energy": "Na 86%"}, {"frequency_cm-1": 153, "symmetry": "A1g", "relative_intensity": null, "raman_active": true, "kinetic_energy": "Na 96%"}, {"frequency_cm-1": 159, "symmetry": "B1g", "relative_intensity": null, "raman_active": true, "kinetic_energy": "Mn 100%", "motion": "stretches Mn–Sb"}, {"frequency_cm-1": 178, "symmetry": "Eu (⊥ c)", "relative_intensity": 100, "raman_active": false, "kinetic_energy": "Mn 65%, Sb 34%", "motion": "stretches Mn–Sb"}, {"frequency_cm-1": 181, "symmetry": "Eg", "relative_intensity": null, "raman_active": true, "kinetic_energy": "Mn 68%, Sb 25%", "motion": "stretches Mn–Sb"}, {"frequency_cm-1": 213, "symmetry": "A2u (∥ c)", "relative_intensity": 1, "raman_active": false, "kinetic_energy": "Mn 72%, Sb 25%", "motion": "stretches Mn–Sb"}]}, "ground_state": {"method": "r²SCAN", "program": "dft", "energy_above_hull_meV_per_atom": 0, "magnetic_order": "antiferromagnetic"}, "notes_on_the_results": {"notes": ["The Born charges, as means over directions and each element's atoms, are 1.28 for Na, 0.92 for Mn and −2.19 for Sb. A line's dipole needn't follow from the mean Born charges, since their principal values run from 0.22 to 1.27 for Mn and from −2.45 to −1.69 for Sb.", "The remaining notes are on the crystal's structure and ground state.", "Without a U, the gap in r²SCAN of a compound with moments on an open d shell can be several times too narrow."]}, "run_times": {"this_property": ["r²SCAN finite-difference Γ-point phonons with their ground state (6 atoms, 150 k-points, spin-polarised): 35 s on 16 vCPUs (AMD EPYC).", "r²SCAN single point with Berry-phase polarisation, 6 runs (6 atoms, 405 k-points, spin-polarised): 33 to 49 s each on 4 vCPUs (Intel Xeon), summing to 4.1 min.", "r²SCAN single point with Berry-phase polarisation, 3 runs (6 atoms, 405 k-points, spin-polarised): 11 to 37 s each on 16 vCPUs, summing to 68 s.", "HSE06 single point (6 atoms, 75 k-points, spin-polarised): 32 s on 16 vCPUs (Intel Xeon).", "HSE06 DFPT permittivity and Born charges with their ground state (6 atoms, 75 k-points, 864-point k-mesh for the field's response in a reduced basis, 1,152-point k-mesh for the sum of the electric susceptibility, 18-point k-mesh for the exact exchange in that response, spin-polarised): 8.9 min on 32 vCPUs (Intel Xeon).", "Together these used 5.6 vCPU-hours."]}}